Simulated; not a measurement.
{"formula": "TlHg2AlBr4", "space_group": "P1", "property": "band gap", "method": {"name": "HSE06, without phonons or spin–orbit coupling, but for the values that name the coupling", "program": "dft", "known_error": "In our tests on ten halides of Tl or Pb, HSE06 without spin–orbit coupling missed the measured gap by 0.3 eV on average, either way."}, "notes": ["HSE06's band edges were sought on its k-mesh, at points where the ground state's bands lie at or near their edges, and where its own levels pointed to a narrower gap. So a place that symmetry doesn't fix is usually taken from those bands, and is only rough.", "The change that spin–orbit coupling makes to the gap is from HSE06 made self-consistent with it.", "In our tests on five halides of Tl or Pb, HSE06's gap with the coupling was 0.4 to 1.0 eV narrower than the measured one.", "Coordinates of k are in the reciprocal axes of the conventional cell."], "caution": "The crystal's structure or ground state is in some doubt; see the notes after the results.", "values": {"band_gap_eV": 2.56, "gap_type": "indirect", "valence_top_at": "zone-boundary point k = (0, 0.5, −0.5)", "conduction_bottom_at": "near k = (0.16, 0.13, 0.36)", "least_direct_gap_eV": 2.73, "least_direct_gap_at": "near k = (0.15, 0.19, 0.36)", "band_gap_with_spin_orbit_eV": 2.35, "least_direct_gap_with_spin_orbit_eV": 2.49}, "structure": {"cell": {"a": 6.614, "b": 6.296, "c": 6.697, "alpha": 91.65, "beta": 97.53, "gamma": 111.37}, "sites": [["Tl", "1a", 0, 0, 0], ["Hg", "1a", 0.1813, 0.5384, 0.1963], ["Hg", "1a", 0.7008, 0.7143, 0.3082], ["Al", "1a", 0.5511, 0.2836, 0.7418], ["Br", "1a", 0.251, 0.0236, 0.535], ["Br", "1a", 0.5579, 0.1589, 1.0658], ["Br", "1a", 0.5072, 0.6304, 0.7589], ["Br", "1a", 0.8767, 0.3222, 0.6328]], "relaxed_in": "r²SCAN+rVV10", "starting_structure": "a calculated one from the Alexandria database"}, "ground_state": {"method": "r²SCAN+rVV10", "program": "dft", "energy_above_hull_meV_per_atom": 73, "band_gap_eV": 2.35, "band_gap_with_spin_orbit_eV": 2.12, "magnetic_order": "none"}, "notes_on_the_results": {"notes": ["The remaining notes are on the crystal's structure and ground state.", "The crystal's relaxation moved far from the starting structure."]}, "run_times": {"this_property": ["HSE06 single point with band energies, 2 runs (8 atoms): 17 s (18 k-points, bands at 5 k-points) and 51 s (48 k-points, bands at 7 k-points) on 16 vCPUs (Intel Xeon).", "HSE06+SOC single point with band energies (8 atoms, 18 k-points, bands at 5 k-points): 3.4 min on 16 vCPUs (Intel Xeon).", "Together these used 72 vCPU-minutes."]}}